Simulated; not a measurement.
{"material": "A free film of tetragonal (P4₂/nmc) ZrO2 with (112) faces, 8 layers of cations thick, at its crystal's own lattice, with 3 × (O replaced by 2 F) on each face of the cell", "series": ["A free film of tetragonal (P4₂/nmc) ZrO2 with (112) faces, 8 layers of cations thick, at its crystal's own lattice, with both faces ended alike. What changes is the ending.", "A free film of a compound in the phase tetragonal (P4₂/nmc) with (112) faces, 8 layers of cations thick, at its crystal's own lattice, with 3 × (O replaced by 2 F) on each face of the cell. What changes is the compound.", "A free film of ZrO2 with faces that come from the fluorite cube's {110}, 8 layers of cations thick, at its crystal's own lattice, with 3 × (O replaced by 2 F) on each face of the cell. What changes is the phase and its face.", "A free film of tetragonal (P4₂/nmc) ZrO2 with (112) faces, 8 layers of cations thick, at its crystal's own lattice, with n × (O replaced by 2 F) on each face of the cell. What changes is the number n."], "method": "Plane-wave PAW DFT in VASP 6.6.1, with static nuclei and a 600 eV cutoff, on a neutral periodic film of Zr16O26F12 with 14 Å of vacuum and a dipole correction. It was cut from the crystal's r²SCAN+rVV10 structure (indexed on a cell of 3.595, 3.595 and 5.204 Å at 90.0°, 90.0° and 90.0°), with a face of 5.084 × 7.275 Å at 90.0°. Energies are on a 2×1 k-mesh that is shifted off Γ. Levels are on a 2×2 one with Γ, which can miss a band's edge, and so are HSE06's energies, as differences from r²SCAN+rVV10's. One-shot HSE06 is HSE06's energy and levels on r²SCAN+rVV10's orbitals, without self-consistency. There is no vibrational energy, substrate or electrode. The learned potential PET-MAD, with an electrostatic term of ours, relaxed 812 arrangements of a face on 2 cuts of the crystal, with the inside held, and then 40 whole films. It also relaxed 9 starts made from the forms that like films take at another thickness or strain, in a smaller cell or in a like compound. With steps from PET-MAD, r²SCAN+rVV10 relaxed 7 structures, and this is the lowest that keeps the phase. The others ended -0.02, +0.02, +0.18, +1.51, +1.51 and +1.51 eV from it. No larger cell was searched, and no other phase unless this film or a like one fell into it. Every atom was free, with no symmetry. The other functionals' values are single points on that structure and on its crystal's. By our own marks, a film keeps its phase if at most a twentieth of its middle layers' bonds break, as few are new, and as vectors they lie within 0.3 Å of the crystal's on average, and keep 40% of the differences between their lengths. A bond that moves by over 1.2 Å counts as broken.", "known_errors": ["We have no measured energy for this sort of ending.", "The crystals' ionisation energies in HSE06, one-shot or self-consistent, against 9 from photoemission on oxides and GaN: 7% off on average (our mark is 10%), and 3 are too large in size; the changes between them are 71% off (mark 50%), and 24 of 27 go the right way. This missed our marks.", "A search with twice the effort, from another seed, found a lower form, by over 0.02 J/m², in 3 of 34 films with an ending or moved ions that keep their phase. The largest gain was 0.09 J/m², or 8% of their mean surface energy.", "The records give the forms so found, but a film with no such start may have missed as much.", "In PBEsol, Quantum ESPRESSO's energies for each area differ from VASP's by 1.1% on average, in 82 of our bare films.", "On average over the 319 of our bare ZrO2 films that had both, one-shot HSE06 differs from self-consistent HSE06 by 0.2% in the energy for each area, +0.05 eV (+0.6%) in the ionisation energy and +0.12 eV (+2.4%) in the gap."], "doubts": ["It was cut through a plane of cations, which left at least one face grooved or stepped, with its outer plane only partly filled. Its layers here are equal groups of cations in order of their heights as cut, and one may span two planes.", "Some of these results are doubtful; see the notes after them."], "thickness_at_the_crystal's_density_nm": 1.45, "r²SCAN+rVV10_phase": "Of the 96 bonds that its middle has as cut, it has broken 0, and it has made 0 new. As vectors they lie 0.07 Å from the crystal's, and have 91% of the differences between their lengths. The coordination there is 6.6. So it keeps its phase.", "energies": {"about": "The film's energy over that of its crystal and the gases, for the area of its two faces, so it's their mean. The cell takes up 12 HF and gives off 6 H2O, as free molecules at 0 K.", "surface_energy_J_per_m2": {"r²SCAN+rVV10": -1.131, "r²SCAN": -1.291, "PBEsol": -1.087, "LDA": -1.201, "one-shot HSE06": -1.169}, "the_compound's_usual_phase": "monoclinic (P2₁/c)", "the_film's_energy_over_that_phase's_crystal_and_the_gases_meV_per_cation": {"r²SCAN+rVV10": -265.6, "r²SCAN": -292.8, "PBEsol": -235.0, "LDA": -291.8, "one-shot HSE06": -240.8}, "its_own_crystal's_part_of_that_meV_per_cation": {"r²SCAN+rVV10": 60.9, "r²SCAN": 79.8, "PBEsol": 78.7, "LDA": 54.7, "one-shot HSE06": 96.6}, "coverage": "8.11 × (O replaced by 2 F) per nm²", "energy_of_the_change_from_the_bare_film_eV": {"for": "each (O replaced by 2 F)", "r²SCAN+rVV10": -2.339, "r²SCAN": -2.268, "PBEsol": -2.041, "LDA": -2.337, "one-shot HSE06": -2.079, "methods_agree_on_the_sign": "yes"}}, "r²SCAN+rVV10_stress": {"about": "The film's stress beyond its crystal's, as the mean of its two faces. It's positive where a face would shrink, and x is along the cell's first axis.", "surface_stress_N_per_m": {"xx": 0.21, "yy": 0.05, "xy": -0.07}}, "levels_eV": {"the_top's_vacuum_over_the_bottom's": {"r²SCAN+rVV10": 0.01, "r²SCAN": 0.01, "PBEsol": 0.01, "LDA": 0.01}, "about_the_edges": "Against the vacuum beside each face. The film's own edges are its last filled and first empty levels, wherever in the film they lie. The crystal's edges are those of the bulk, placed by the mean potential at the middle layers' cations, so they leave out surface states and confinement.", "the_film's_own_edges": {"r²SCAN+rVV10": {"top": {"ionisation_energy": 9.58, "electron_affinity": 4.81}, "bottom": {"ionisation_energy": 9.57, "electron_affinity": 4.8}, "gap": 4.78}, "one-shot HSE06": {"top": {"ionisation_energy": 10.32, "electron_affinity": 4.3}, "bottom": {"ionisation_energy": 10.31, "electron_affinity": 4.29}, "gap": 6.01}}, "the_crystal's_edges": {"r²SCAN+rVV10": {"top": {"ionisation_energy": 9.54, "electron_affinity": 4.95}, "bottom": {"ionisation_energy": 9.52, "electron_affinity": 4.94}, "gap": 4.58}, "one-shot HSE06": {"top": {"ionisation_energy": 10.26, "electron_affinity": 4.46}, "bottom": {"ionisation_energy": 10.24, "electron_affinity": 4.45}, "gap": 5.8}}, "change_in_the_crystal's_ionisation_energy_from_the_bare_film_as_the_faces'_mean": {"r²SCAN+rVV10": 2.44, "one-shot HSE06": 2.43, "methods_agree_on_the_sign": "yes"}}, "r²SCAN+rVV10_structure": {"about": "Coordinations are Hoppe's effective ones, with their weighted bond lengths. An anion's charge is Bader's, with its hydrogens'. A face's anions are those down to 1.2 Å under its outer layer of cations.", "space_group_within_0.05_A": "P-1", "its_cut_leaves_two_like_faces": true, "the_crystal": {"coordination": 6.7, "bond_A": 2.156, "bader_charge_e": 2.69, "anions": ["8 O on 4 cations at 2.23 Å, -1.34 e"]}, "layers_of_cations_from_the_top": {"coordination": [6.4, 7.3, 6.6, 6.7, 6.7, 6.6, 7.3, 6.4], "bond_A": [2.097, 2.163, 2.151, 2.158, 2.157, 2.151, 2.163, 2.097], "bader_charge_e": [2.77, 2.74, 2.69, 2.69, 2.69, 2.69, 2.74, 2.77]}, "each_face's_anions_and_any_foreign_ones_inside": {"top": ["1 F on 1 cation at 1.88 Å, -0.65 e", "5 F on 2 cations at 2.16 Å, -0.75 e", "1 O on 3 cations at 2.07 Å, -1.26 e", "2 O on 4 cations at 2.20 Å, -1.33 e"], "bottom": ["1 F on 1 cation at 1.88 Å, -0.65 e", "5 F on 2 cations at 2.16 Å, -0.75 e", "1 O on 3 cations at 2.07 Å, -1.26 e", "2 O on 4 cations at 2.20 Å, -1.33 e"]}, "cell_A": [[5.084, 0.0, 0.0], [0.0, 7.275, 0.0], [0.0, 0.0, 31.9]], "fractional_positions": {"F": "0.4177 0.5663 0.7813; 0.8385 0.4105 0.7301; 0.8017 0.7899 0.7250; 0.3088 0.8398 0.7213; 0.3265 0.3255 0.7144; 0.7187 0.1216 0.6786; 0.2722 0.5204 0.3213; 0.6646 0.3170 0.2855; 0.6815 0.8023 0.2787; 0.1888 0.8526 0.2750; 0.1526 0.2318 0.2698; 0.5763 0.0757 0.2187", "Zr": "0.5029 0.5854 0.7241; 0.0076 0.3340 0.6704; 0.0118 0.8307 0.6701; 0.4849 0.0846 0.6149; 0.4965 0.5816 0.6132; 0.9973 0.3256 0.5572; 0.9953 0.8294 0.5568; 0.4956 0.0717 0.5003; 0.4947 0.5713 0.4997; 0.9951 0.8133 0.4432; 0.9929 0.3170 0.4427; 0.4938 0.0610 0.3867; 0.5057 0.5578 0.3850; 0.9786 0.8121 0.3299; 0.9830 0.3084 0.3295; 0.4880 0.0569 0.2758", "O": "0.2302 0.5941 0.6735; 0.7377 0.5644 0.6639; 0.1923 0.0739 0.6597; 0.7450 0.8659 0.6211; 0.2541 0.3570 0.6169; 0.7586 0.2997 0.6104; 0.2456 0.8051 0.6090; 0.7507 0.6010 0.5635; 0.2446 0.0972 0.5625; 0.7454 0.0539 0.5511; 0.2445 0.5543 0.5504; 0.7458 0.3491 0.5056; 0.2433 0.8483 0.5048; 0.7471 0.7944 0.4952; 0.2440 0.2936 0.4944; 0.7456 0.0885 0.4496; 0.2447 0.5888 0.4488; 0.7455 0.5454 0.4375; 0.2395 0.0417 0.4364; 0.7453 0.8377 0.3909; 0.2320 0.3429 0.3896; 0.7366 0.2855 0.3831; 0.2461 0.7767 0.3788; 0.7986 0.5686 0.3402; 0.2525 0.0782 0.3360; 0.7600 0.0485 0.3264"}}, "notes_on_the_results": {"doubts": ["It lies on another cut of the crystal than the one that breaks the fewest bonds, on which it ended higher or left its phase. Like films may lie on either cut, and a difference between them can be mainly due to that.", "The bare film that its change counts from lies on another cut of the crystal, so that change includes rearranging the film from one cut to the other.", "The bare film that its change counts from is only metastable, 0.11 J/m² over one that has left the phase, in r²SCAN+rVV10."]}, "run_times": ["a crystal's r²SCAN+rVV10 relaxation in VASP, with steps from PET-MAD, 2 runs (12 atoms): 274 to 305 s each on 16 vCPUs (AMD EPYC).", "a search of the faces with the learned potential PET-MAD, 6 runs (48 to 54 atoms): 179 to 364 s each on 16 vCPUs (AMD EPYC, Intel Xeon).", "a film's r²SCAN+rVV10 relaxation in VASP, with steps from PET-MAD, 12 runs (48 to 54 atoms): 267 to 2,213 s each on 16 vCPUs (AMD EPYC, Intel Xeon).", "relaxations with the learned potential PET-MAD, 5 runs (48 to 54 atoms): 44 to 134 s each on 8 vCPUs (AMD EPYC, Intel Xeon).", "a film's single points in VASP, in r²SCAN+rVV10, r²SCAN, PBEsol and the LDA, with Bader's charges by critic2, 2 runs (48 to 54 atoms): 713 to 1,049 s each on 16 vCPUs (AMD EPYC).", "a film's one-shot HSE06 single point in VASP, after one in r²SCAN+rVV10, 2 runs (48 to 54 atoms): 776 to 923 s each on 16 vCPUs (AMD EPYC, Intel Xeon).", "a crystal's single points in VASP, in r²SCAN+rVV10, r²SCAN, PBEsol and the LDA, with Bader's charges by critic2 (12 atoms): 152 s on 8 vCPUs (Intel Xeon).", "a crystal's one-shot HSE06 single point in VASP, after one in r²SCAN+rVV10, 3 runs (12 atoms): 183 to 213 s each on 8 vCPUs (AMD EPYC).", "a crystal's single points in VASP, in r²SCAN+rVV10, r²SCAN, PBEsol and the LDA, with Bader's charges by critic2, 2 runs (12 atoms): 155 to 179 s each on 16 vCPUs (AMD EPYC).", "a film's HSE06 single point in VASP, after one in r²SCAN+rVV10 (48 atoms): 4,125 s on 32 vCPUs (Intel Xeon).", "a crystal's HSE06 single point in VASP, after one in r²SCAN+rVV10 (12 atoms): 835 s on 32 vCPUs (AMD EPYC).", "a molecule's r²SCAN+rVV10 relaxation in VASP, and its single points in the other functionals, 2 runs (2 to 3 atoms): 457 to 496 s each on 16 vCPUs (AMD EPYC)."]}